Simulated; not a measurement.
{"series": "Core levels of the products of the adsorption of HfCl4 on bare oxides", "what_changes": "the oxide", "about": "These values are gathered from the members' own records, and the series may have further members that aren't given here. A pair of members is compared in the methods that have both. The methods disagree on it if two put it in opposite orders, each by more than any stated margin, and it's otherwise too close to tell if one is within that margin. Signs are counted likewise. A percentage is null where the mean size is within the margin. Agreement between methods doesn't show that they're right.", "quantities": [{"quantity": "Hf 4f7/2 binding energy from the clean face's vacuum level, in eV", "methods_and_checks": ["Plane-wave PAW DFT in VASP 6.6.1, as the difference of total energies with and without a core hole, corrected on a surface for the hole's periodic images. Each functional takes the same structure, which r²SCAN+rVV10 in our DFT code relaxed, mostly from a learned potential's proposal. Each element's binding energies are tied to one measured line, so the functionals' agreement on their size shows little, and it's their changes between members that test them. The runs have a frozen core, and on our test molecules r²SCAN's 2p shifts of Al, Si, P and S were on average 6 to 7% larger than all-electron PySCF's, by up to 0.6 eV, and some metals' were off by as large a share or more. A small shift whose initial- and final-state parts nearly cancel can be off by a larger one. A member with unlike atoms of an element gives the sort that its note names. Unless the quantity names an element, that atom can be of another element from one member to the next, as the one that binds comes first. Outside metals each face has its own zero, its vacuum level, so a change of binding energy between faces includes that of their potentials, and spectra wouldn't show it as it stands. Members can differ in their site and coverage, and their own records have the known errors."], "members": [{"member": "bare β-Ga₂O₃(010)", "note": "4f7/2 of Hf in Cl3Hf, bonded to 3 Cl, and to 3 O of the surface; its sort is unchecked against measurements", "r²SCAN": 22.27, "HSE06": 22.25, "PBEsol": 21.88}, {"member": "bare bixbyite Y₂O₃(111)", "note": "4f7/2 of Hf in Cl3Hf, bonded to 3 Cl, and to 3 O of the surface; its sort is unchecked against measurements", "r²SCAN": 20.94, "HSE06": 20.93, "PBEsol": 20.57}, {"member": "bare bixbyite In₂O₃(111)", "note": "4f7/2 of Hf in Cl3Hf, bonded to 3 Cl, and to 3 O of the surface; its sort is unchecked against measurements", "r²SCAN": 22.17, "HSE06": 22.14, "PBEsol": 21.78}], "agreement": {"margin": 0.1, "all methods": {"on_each_member's_sign": {"agree": 3, "disagree": 0}, "on_each_pair's_order": {"agree": 2, "disagree": 0, "too_close_to_tell": 1}}, "HSE06 against r²SCAN": {"on_each_member's_sign": {"agree": 3, "disagree": 0}, "on_each_pair's_order": {"agree": 2, "disagree": 0, "too_close_to_tell": 1}, "mean_difference": -0.02, "mean_absolute_difference_as_percent_of_the_mean_size": 0.1, "mean_absolute_difference_in_changes_between_members_as_percent_of_their_mean_size": 1.5}, "PBEsol against r²SCAN": {"on_each_member's_sign": {"agree": 3, "disagree": 0}, "on_each_pair's_order": {"agree": 2, "disagree": 0, "too_close_to_tell": 1}, "mean_difference": -0.383, "mean_absolute_difference_as_percent_of_the_mean_size": 1.8, "mean_absolute_difference_in_changes_between_members_as_percent_of_their_mean_size": 1.5}}}, {"quantity": "shift from free HfCl4's Hf bonded to 4 Cl, in eV", "methods_and_checks": ["Plane-wave PAW DFT in VASP 6.6.1, as the difference of total energies with and without a core hole, corrected on a surface for the hole's periodic images. Each functional takes the same structure, which r²SCAN+rVV10 in our DFT code relaxed, mostly from a learned potential's proposal. Each element's binding energies are tied to one measured line, so the functionals' agreement on their size shows little, and it's their changes between members that test them. The runs have a frozen core, and on our test molecules r²SCAN's 2p shifts of Al, Si, P and S were on average 6 to 7% larger than all-electron PySCF's, by up to 0.6 eV, and some metals' were off by as large a share or more. A small shift whose initial- and final-state parts nearly cancel can be off by a larger one. A member with unlike atoms of an element gives the sort that its note names. Unless the quantity names an element, that atom can be of another element from one member to the next, as the one that binds comes first. Outside metals each face has its own zero, its vacuum level, so a change of binding energy between faces includes that of their potentials, and spectra wouldn't show it as it stands. Members can differ in their site and coverage, and their own records have the known errors."], "members": [{"member": "bare β-Ga₂O₃(010)", "note": "4f7/2 of Hf in Cl3Hf, bonded to 3 Cl, and to 3 O of the surface; counted from free HfCl4's Hf bonded to 4 Cl; its sort is unchecked against measurements", "r²SCAN": -2.0, "HSE06": -2.02, "PBEsol": -2.01}, {"member": "bare bixbyite Y₂O₃(111)", "note": "4f7/2 of Hf in Cl3Hf, bonded to 3 Cl, and to 3 O of the surface; counted from free HfCl4's Hf bonded to 4 Cl; its sort is unchecked against measurements", "r²SCAN": -3.33, "HSE06": -3.33, "PBEsol": -3.32}, {"member": "bare bixbyite In₂O₃(111)", "note": "4f7/2 of Hf in Cl3Hf, bonded to 3 Cl, and to 3 O of the surface; counted from free HfCl4's Hf bonded to 4 Cl; its sort is unchecked against measurements", "r²SCAN": -2.1, "HSE06": -2.13, "PBEsol": -2.11}], "agreement": {"margin": 0.1, "all methods": {"on_each_member's_sign": {"agree": 3, "disagree": 0}, "on_each_pair's_order": {"agree": 2, "disagree": 0, "too_close_to_tell": 1}}, "HSE06 against r²SCAN": {"on_each_member's_sign": {"agree": 3, "disagree": 0}, "on_each_pair's_order": {"agree": 2, "disagree": 0, "too_close_to_tell": 1}, "mean_difference": -0.0167, "mean_absolute_difference_as_percent_of_the_mean_size": 0.7, "mean_absolute_difference_in_changes_between_members_as_percent_of_their_mean_size": 2.3}, "PBEsol against r²SCAN": {"on_each_member's_sign": {"agree": 3, "disagree": 0}, "on_each_pair's_order": {"agree": 2, "disagree": 0, "too_close_to_tell": 1}, "mean_difference": -0.00333, "mean_absolute_difference_as_percent_of_the_mean_size": 0.4, "mean_absolute_difference_in_changes_between_members_as_percent_of_their_mean_size": 1.5}}}, {"quantity": "Cl 2p3/2 binding energy from the clean face's vacuum level, in eV", "methods_and_checks": ["Plane-wave PAW DFT in VASP 6.6.1, as the difference of total energies with and without a core hole, corrected on a surface for the hole's periodic images. Each functional takes the same structure, which r²SCAN+rVV10 in our DFT code relaxed, mostly from a learned potential's proposal. Each element's binding energies are tied to one measured line, so the functionals' agreement on their size shows little, and it's their changes between members that test them. The runs have a frozen core, and on our test molecules r²SCAN's 2p shifts of Al, Si, P and S were on average 6 to 7% larger than all-electron PySCF's, by up to 0.6 eV, and some metals' were off by as large a share or more. A small shift whose initial- and final-state parts nearly cancel can be off by a larger one. A member with unlike atoms of an element gives the sort that its note names. Unless the quantity names an element, that atom can be of another element from one member to the next, as the one that binds comes first. Outside metals each face has its own zero, its vacuum level, so a change of binding energy between faces includes that of their potentials, and spectra wouldn't show it as it stands. Members can differ in their site and coverage, and their own records have the known errors."], "members": [{"member": "bare β-Ga₂O₃(010)", "note": "2p3/2 of Cl, bonded to 2 Ga of the surface; its sort is unchecked against measurements", "r²SCAN": 205.65, "HSE06": 205.68, "PBEsol": 205.62}, {"member": "bare bixbyite Y₂O₃(111)", "note": "2p3/2 of Cl, bonded to 3 Y of the surface; its sort is unchecked against measurements", "r²SCAN": 203.11, "HSE06": 203.08, "PBEsol": 203.16}, {"member": "bare bixbyite In₂O₃(111)", "note": "2p3/2 of Cl, bonded to 2 In of the surface; its sort is unchecked against measurements", "r²SCAN": 203.32, "HSE06": 203.28, "PBEsol": 203.37}], "agreement": {"margin": 0.1, "all methods": {"on_each_member's_sign": {"agree": 3, "disagree": 0}, "on_each_pair's_order": {"agree": 3, "disagree": 0}}, "HSE06 against r²SCAN": {"on_each_member's_sign": {"agree": 3, "disagree": 0}, "on_each_pair's_order": {"agree": 3, "disagree": 0}, "mean_difference": -0.0133, "mean_absolute_difference_as_percent_of_the_mean_size": 0.0, "mean_absolute_difference_in_changes_between_members_as_percent_of_their_mean_size": 2.8}, "PBEsol against r²SCAN": {"on_each_member's_sign": {"agree": 3, "disagree": 0}, "on_each_pair's_order": {"agree": 3, "disagree": 0}, "mean_difference": 0.0233, "mean_absolute_difference_as_percent_of_the_mean_size": 0.0, "mean_absolute_difference_in_changes_between_members_as_percent_of_their_mean_size": 3.1}}}, {"quantity": "shift from free HfCl4's Cl bonded to Hf, in eV", "methods_and_checks": ["Plane-wave PAW DFT in VASP 6.6.1, as the difference of total energies with and without a core hole, corrected on a surface for the hole's periodic images. Each functional takes the same structure, which r²SCAN+rVV10 in our DFT code relaxed, mostly from a learned potential's proposal. Each element's binding energies are tied to one measured line, so the functionals' agreement on their size shows little, and it's their changes between members that test them. The runs have a frozen core, and on our test molecules r²SCAN's 2p shifts of Al, Si, P and S were on average 6 to 7% larger than all-electron PySCF's, by up to 0.6 eV, and some metals' were off by as large a share or more. A small shift whose initial- and final-state parts nearly cancel can be off by a larger one. A member with unlike atoms of an element gives the sort that its note names. Unless the quantity names an element, that atom can be of another element from one member to the next, as the one that binds comes first. Outside metals each face has its own zero, its vacuum level, so a change of binding energy between faces includes that of their potentials, and spectra wouldn't show it as it stands. Members can differ in their site and coverage, and their own records have the known errors."], "members": [{"member": "bare β-Ga₂O₃(010)", "note": "2p3/2 of Cl, bonded to 2 Ga of the surface; counted from free HfCl4's Cl bonded to Hf; its sort is unchecked against measurements", "r²SCAN": -0.48, "HSE06": -0.47, "PBEsol": -0.52}, {"member": "bare bixbyite Y₂O₃(111)", "note": "2p3/2 of Cl, bonded to 3 Y of the surface; counted from free HfCl4's Cl bonded to Hf; its sort is unchecked against measurements", "r²SCAN": -3.02, "HSE06": -3.07, "PBEsol": -2.98}, {"member": "bare bixbyite In₂O₃(111)", "note": "2p3/2 of Cl, bonded to 2 In of the surface; counted from free HfCl4's Cl bonded to Hf; its sort is unchecked against measurements", "r²SCAN": -2.8, "HSE06": -2.87, "PBEsol": -2.77}], "agreement": {"margin": 0.1, "all methods": {"on_each_member's_sign": {"agree": 3, "disagree": 0}, "on_each_pair's_order": {"agree": 3, "disagree": 0}}, "HSE06 against r²SCAN": {"on_each_member's_sign": {"agree": 3, "disagree": 0}, "on_each_pair's_order": {"agree": 3, "disagree": 0}, "mean_difference": -0.0367, "mean_absolute_difference_as_percent_of_the_mean_size": 2.1, "mean_absolute_difference_in_changes_between_members_as_percent_of_their_mean_size": 3.1}, "PBEsol against r²SCAN": {"on_each_member's_sign": {"agree": 3, "disagree": 0}, "on_each_pair's_order": {"agree": 3, "disagree": 0}, "mean_difference": 0.01, "mean_absolute_difference_as_percent_of_the_mean_size": 1.7, "mean_absolute_difference_in_changes_between_members_as_percent_of_their_mean_size": 3.1}}}, {"quantity": "shift from the substrate's own line, of a surface atom that the species has changed, in eV", "methods_and_checks": ["Plane-wave PAW DFT in VASP 6.6.1, as the difference of total energies with and without a core hole, corrected on a surface for the hole's periodic images. Each functional takes the same structure, which r²SCAN+rVV10 in our DFT code relaxed, mostly from a learned potential's proposal. Each element's binding energies are tied to one measured line, so the functionals' agreement on their size shows little, and it's their changes between members that test them. The runs have a frozen core, and on our test molecules r²SCAN's 2p shifts of Al, Si, P and S were on average 6 to 7% larger than all-electron PySCF's, by up to 0.6 eV, and some metals' were off by as large a share or more. A small shift whose initial- and final-state parts nearly cancel can be off by a larger one. A member with unlike atoms of an element gives the sort that its note names. Unless the quantity names an element, that atom can be of another element from one member to the next, as the one that binds comes first. Outside metals each face has its own zero, its vacuum level, so a change of binding energy between faces includes that of their potentials, and spectra wouldn't show it as it stands. Members can differ in their site and coverage, and their own records have the known errors."], "members": [{"member": "bare β-Ga₂O₃(010)", "note": "2p3/2 of surface Ga bonded to 3 O, and to Cl of the species; the mean of 2 at 0.14 and 1 at 0.70 in r²SCAN; its sort is unchecked against measurements", "r²SCAN": 0.33, "HSE06": 0.31, "PBEsol": 0.32}, {"member": "bare bixbyite Y₂O₃(111)", "note": "3d5/2 of surface Y bonded to 5 O, and to Cl of the species; the mean of 4 at 0.13 and 1 at 0.74 in r²SCAN; its sort is unchecked against measurements", "r²SCAN": 0.25, "HSE06": 0.27, "PBEsol": 0.19}, {"member": "bare bixbyite In₂O₃(111)", "note": "3d5/2 of surface In bonded to 5 O, and to Cl of the species; the mean of 1 at -0.08 and 3 at 0.47 in r²SCAN; its sort is unchecked against measurements", "r²SCAN": 0.33, "HSE06": 0.33, "PBEsol": 0.31}], "agreement": {"margin": 0.1, "all methods": {"on_each_member's_sign": {"agree": 3, "disagree": 0}, "on_each_pair's_order": {"agree": 0, "disagree": 0, "too_close_to_tell": 3}}, "HSE06 against r²SCAN": {"on_each_member's_sign": {"agree": 3, "disagree": 0}, "on_each_pair's_order": {"agree": 0, "disagree": 0, "too_close_to_tell": 3}, "mean_difference": 0.0, "mean_absolute_difference_as_percent_of_the_mean_size": 4.4, "mean_absolute_difference_in_changes_between_members_as_percent_of_their_mean_size": null}, "PBEsol against r²SCAN": {"on_each_member's_sign": {"agree": 3, "disagree": 0}, "on_each_pair's_order": {"agree": 0, "disagree": 0, "too_close_to_tell": 3}, "mean_difference": -0.03, "mean_absolute_difference_as_percent_of_the_mean_size": 9.9, "mean_absolute_difference_in_changes_between_members_as_percent_of_their_mean_size": null}}}]}